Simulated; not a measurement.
{"material": "amorphous Al₀.₆Sc₀.₄O₁.₅ on GaSb", "family": "amorphous insulators on silicon, germanium and other cubic channels", "design": {"channel": "GaSb", "host": "Al", "guest": "Sc", "share": 0.4, "nitrogen": 0}, "what": "one cell of amorphous Al₀.₆Sc₀.₄O₁.₅", "formula": "Al29Sc19O72", "method": "Quenched from the melt with the learned potential PET-MAD, which also gave the vibrations, and relaxed with its cell in r²SCAN (our DFT code). The gap with vibrations is from one snapshot, so its difference from the gap at rest is noisy. A gap is at Γ. It passes over one filled level for every 20 anions, and up to as many empty ones that are spread over fewer than ten atoms. The number of empty levels that are passed over is 1 in r²SCAN, 0 in HSE06, and in dielectric-dependent PBE0 0 at rest and 0 in the snapshot. So those four gaps may not all end on the same level. With no empty level passed over in each, and the same filled ones, the gaps would be 4.62, 5.82, 7.13 and 6.73 eV. Our DFT code is version 0.2.0, and VASP is version 6.6.1, in our patched build r10. PET-MAD gives forces in two ways, as the gradient of its energy and by a quicker direct prediction, which needn't agree with it. This cell was quenched with the gradient, and the glasses in the method's own check against measurements with the direct forces. The optical permittivity is from r²SCAN in VASP.", "check_against_measurements": {"summary": "This method failed its check, against internal photoemission from one group on 12 channels and photoemission from seven groups on silicon. Between channels, a change in the insulator's conduction edge over the channel's valence edge was 0.68 eV off (root mean square), where 0.5 was allowed and predicting no change gives 0.70. A change of insulator was 0.69 eV off for electrons, against 0.64, and 0.87 for holes, against 0.92. Without silica, both were about twice as far off as predicting no change. Against internal photoemission, the conduction edges of insulators other than silica lay 0.5 eV too low on silicon, on average, and 0.5 eV too high on germanium. Barriers for holes were 0.7 eV too high on average, and Al₂O₃'s and HfO₂'s on silicon 0.9 to 2.3 eV too high. Nine of the alloy channels weren't compared, SiGe among them. The channel's gap, which the barrier for electrons subtracts, is unchecked, as are the density, the permittivity and the bonds.", "properties": {}}, "caveats": ["By our own rule, a cell is partly crystallised if its cations' strongest Bragg peak is over half a perfect crystal's. Glassy ones have 0.15 to 0.4 of it, and some lie between.", "The hybrid's gaps of these glasses can miss those of real films by about 2 eV either way. Silica's is 9.9 eV against a measured 8.9 (Afanas'ev and Stesmans, 2000)."], "quench_ps": 14.1, "partly_crystallised": false, "density_g_cm3": 3.203, "optical_permittivity_zz": 3.247, "gap_ev": {"r2scan": 4.692, "hse06": 5.816, "dielectric_dependent_pbe0": 7.13, "dielectric_dependent_pbe0_with_vibrations": 6.726}, "cations": {"Al": {"anions_around": 4.276, "median_bond_angstrom": 1.789}, "Sc": {"anions_around": 6.053, "median_bond_angstrom": 2.127}}, "largest_force_left_ev_angstrom": 0.026, "structure_from_learned_potential": {"lattice_angstrom": [[11.337, 0.0, 0.0], [0.0, 11.337, 0.0], [0.0, 0.0, 11.337]], "sites_fractional": [["O", 0.5771, 0.1725, 0.1071], ["O", 0.4619, 0.6179, 0.878], ["O", 0.8882, 0.6617, 0.1873], ["O", 0.1128, 0.3057, 0.9854], ["O", 0.2076, 0.5456, 0.0325], ["O", 0.3693, 0.7134, 0.0636], ["O", 0.5852, 0.8332, 0.0551], ["Sc", 0.1606, 0.9127, 0.1801], ["Sc", 0.6517, 0.2247, 0.6627], ["O", 0.8041, 0.5825, 0.8386], ["O", 0.6925, 0.2714, 0.2929], ["O", 0.72, 0.3294, 0.5243], ["O", 0.3351, 0.3195, 0.4587], ["O", 0.063, 0.4927, 0.8296], ["Al", 0.1986, 0.7438, 0.6781], ["O", 0.3548, 0.7503, 0.6509], ["Al", 0.5744, 0.9763, 0.5138], ["Al", 0.6786, 0.8097, 0.6585], ["Sc", 0.1278, 0.058, 0.7274], ["Sc", 0.3844, 0.9244, 0.6838], ["O", 0.8109, 0.0628, 0.3694], ["Sc", 0.2024, 0.4357, 0.3351], ["Sc", 0.0793, 0.8836, 0.9038], ["Al", 0.8885, 0.9799, 0.6677], ["Sc", 0.7313, 0.4159, 0.8878], ["Sc", 0.6492, 0.5046, 0.5789], ["Al", 0.8342, 0.9586, 0.08], ["O", 0.8223, 0.7909, 0.0163], ["O", 0.4221, 0.6995, 0.4299], ["Al", 0.1569, 0.4079, 0.0877], ["Al", 0.3338, 0.415, 0.5788], ["Al", 0.1226, 0.97, 0.4778], ["O", 0.4171, 0.8802, 0.8632], ["O", 0.0584, 0.4582, 0.1942], ["Sc", 0.7093, 0.7303, 0.1582], ["Sc", 0.9627, 0.1202, 0.2947], ["Al", 0.4519, 0.8304, 0.1492], ["O", 0.5663, 0.9289, 0.6665], ["O", 0.0761, 0.6548, 0.6414], ["O", 0.7338, 0.3293, 0.0427], ["Sc", 0.3214, 0.0203, 0.9441], ["O", 0.258, 0.3408, 0.1841], ["Al", 0.13, 0.6023, 0.9078], ["O", 0.6672, 0.8702, 0.4575], ["O", 0.2127, 0.0953, 0.5232], ["Al", 0.247, 0.653, 0.1489], ["O", 0.7737, 0.8886, 0.209], ["O", 0.8189, 0.5454, 0.577], ["O", 0.8499, 0.1157, 0.1475], ["Sc", 0.3749, 0.1516, 0.4735], ["Al", 0.4744, 0.593, 0.3145], ["O", 0.6052, 0.6794, 0.6149], ["Al", 0.7466, 0.197, 0.4263], ["Al", 0.3644, 0.735, 0.9036], ["O", 0.1014, 0.2273, 0.7015], ["O", 0.417, 0.9575, 0.4928], ["O", 0.8233, 0.848, 0.643], ["O", 0.5264, 0.4036, 0.9514], ["Sc", 0.5143, 0.5589, 0.0511], ["O", 0.7508, 0.0131, 0.9557], ["O", 0.0307, 0.7125, 0.9491], ["Al", 0.7107, 0.951, 0.3336], ["Al", 0.3414, 0.8337, 0.4137], ["O", 0.0748, 0.9848, 0.3316], ["O", 0.6761, 0.6073, 0.0241], ["O", 0.0239, 0.539, 0.3953], ["O", 0.1217, 0.1205, 0.1505], ["Al", 0.5606, 0.2504, 0.9704], ["Al", 0.4822, 0.0833, 0.1981], ["O", 0.62, 0.4103, 0.7318], ["O", 0.3262, 0.8498, 0.2587], ["O", 0.3103, 0.0719, 0.7543], ["O", 0.0093, 0.0272, 0.5727], ["O", 0.3148, 0.5684, 0.2626], ["Sc", 0.4647, 0.4682, 0.7934], ["O", 0.0211, 0.411, 0.5834], ["O", 0.9347, 0.1841, 0.9221], ["Al", 0.3801, 0.2098, 0.7613], ["O", 0.2323, 0.5092, 0.5081], ["Sc", 0.0225, 0.3209, 0.8246], ["O", 0.205, 0.8397, 0.4925], ["O", 0.5706, 0.0067, 0.2945], ["Sc", 0.8769, 0.418, 0.473], ["O", 0.863, 0.3727, 0.7795], ["O", 0.4467, 0.5159, 0.6132], ["O", 0.9105, 0.2401, 0.4345], ["Sc", 0.0675, 0.2291, 0.5291], ["O", 0.4312, 0.1822, 0.9077], ["Al", 0.6579, 0.4281, 0.2994], ["O", 0.6317, 0.1207, 0.5058], ["O", 0.3305, 0.3568, 0.7296], ["Al", 0.2223, 0.2023, 0.242], ["O", 0.124, 0.2519, 0.3542], ["Al", 0.7268, 0.218, 0.1471], ["O", 0.5364, 0.7079, 0.2237], ["O", 0.4729, 0.1938, 0.6389], ["O", 0.6677, 0.217, 0.8549], ["O", 0.1174, 0.737, 0.1726], ["O", 0.2344, 0.6849, 0.8304], ["O", 0.581, 0.5128, 0.411], ["O", 0.4216, 0.9863, 0.0924], ["Al", 0.4576, 0.666, 0.5753], ["Al", 0.8029, 0.1283, 0.8618], ["Al", 0.971, 0.7503, 0.0898], ["Al", 0.9437, 0.5396, 0.2599], ["O", 0.2217, 0.8891, 0.0131], ["Al", 0.0634, 0.1589, 0.008], ["O", 0.1834, 0.8854, 0.737], ["O", 0.7952, 0.1037, 0.7057], ["Sc", 0.5993, 0.9196, 0.9114], ["O", 0.1486, 0.0722, 0.9126], ["O", 0.5435, 0.4776, 0.2044], ["O", 0.6693, 0.7915, 0.8209], ["Sc", 0.9215, 0.5401, 0.7225], ["Al", 0.0881, 0.546, 0.5352], ["O", 0.991, 0.915, 0.0795], ["O", 0.9743, 0.9753, 0.7981], ["Al", 0.7465, 0.6989, 0.9155], ["O", 0.3574, 0.1352, 0.2842], ["O", 0.8102, 0.4723, 0.3093]]}, "structure_after_r2scan": {"lattice_angstrom": [[10.895, 0.032, -0.128], [0.032, 11.385, -0.134], [-0.128, -0.134, 11.657]], "sites_fractional": [["O", 0.57, 0.1655, 0.1054], ["O", 0.4559, 0.6274, 0.8911], ["O", 0.897, 0.6667, 0.1851], ["O", 0.1218, 0.3068, 0.9863], ["O", 0.2108, 0.5495, 0.0376], ["O", 0.382, 0.7145, 0.0828], ["O", 0.5736, 0.8479, 0.063], ["Sc", 0.182, 0.9322, 0.1681], ["Sc", 0.6561, 0.2253, 0.6643], ["O", 0.8126, 0.5661, 0.8458], ["O", 0.6869, 0.2754, 0.29], ["O", 0.7165, 0.3256, 0.5222], ["O", 0.2895, 0.2956, 0.5072], ["O", 0.071, 0.4897, 0.8297], ["Al", 0.1973, 0.7362, 0.6978], ["O", 0.3491, 0.7472, 0.6498], ["Al", 0.5854, 0.9687, 0.5238], ["Al", 0.6763, 0.7888, 0.6792], ["Sc", 0.1183, 0.0519, 0.7134], ["Sc", 0.3844, 0.9193, 0.6887], ["O", 0.7968, 0.0746, 0.3496], ["Sc", 0.1953, 0.4476, 0.3282], ["Sc", 0.075, 0.8858, 0.9006], ["Al", 0.8791, 0.9621, 0.661], ["Sc", 0.7426, 0.3975, 0.8779], ["Sc", 0.6443, 0.4941, 0.5785], ["Al", 0.8387, 0.9667, 0.0791], ["O", 0.8222, 0.7927, 0.0171], ["O", 0.4241, 0.702, 0.4314], ["Al", 0.1636, 0.4111, 0.0883], ["Al", 0.3178, 0.4158, 0.5949], ["Al", 0.1121, 0.962, 0.4667], ["O", 0.426, 0.8865, 0.8627], ["O", 0.0589, 0.4634, 0.1909], ["Sc", 0.719, 0.733, 0.1583], ["Sc", 0.9673, 0.1298, 0.2911], ["Al", 0.4738, 0.8354, 0.1829], ["O", 0.5743, 0.9158, 0.6676], ["O", 0.0756, 0.651, 0.6445], ["O", 0.7183, 0.3206, 0.0401], ["Sc", 0.3214, 0.0288, 0.938], ["O", 0.2665, 0.3473, 0.1869], ["Al", 0.1315, 0.6015, 0.9128], ["O", 0.6745, 0.881, 0.4407], ["O", 0.2044, 0.0844, 0.5204], ["Al", 0.2517, 0.6592, 0.1528], ["O", 0.7837, 0.8954, 0.2029], ["O", 0.8197, 0.5374, 0.576], ["O", 0.8537, 0.1216, 0.1406], ["Sc", 0.3814, 0.144, 0.4874], ["Al", 0.4778, 0.5993, 0.3162], ["O", 0.601, 0.6698, 0.6155], ["Al", 0.7391, 0.1989, 0.4233], ["Al", 0.3561, 0.7548, 0.9295], ["O", 0.0978, 0.2212, 0.6939], ["O", 0.4199, 0.9548, 0.5004], ["O", 0.8228, 0.8241, 0.6515], ["O", 0.5228, 0.4034, 0.9441], ["Sc", 0.5118, 0.5556, 0.0468], ["O", 0.756, 0.0116, 0.9513], ["O", 0.0277, 0.7126, 0.9497], ["Al", 0.7019, 0.955, 0.3176], ["Al", 0.3407, 0.8356, 0.4149], ["O", 0.0785, 0.9923, 0.3212], ["O", 0.6793, 0.6102, 0.031], ["O", 0.027, 0.5435, 0.3906], ["O", 0.1163, 0.1318, 0.1509], ["Al", 0.5697, 0.2505, 0.9699], ["Al", 0.4657, 0.092, 0.1967], ["O", 0.6233, 0.4092, 0.7325], ["O", 0.3337, 0.8579, 0.2643], ["O", 0.3069, 0.0729, 0.749], ["O", 0.0009, 0.9943, 0.5711], ["O", 0.3122, 0.576, 0.2667], ["Sc", 0.4648, 0.4806, 0.798], ["O", 0.035, 0.4182, 0.5743], ["O", 0.9338, 0.1935, 0.9167], ["Al", 0.3784, 0.2127, 0.7643], ["O", 0.2419, 0.516, 0.4997], ["Sc", 0.0355, 0.3168, 0.8226], ["O", 0.1979, 0.8353, 0.4767], ["O", 0.5492, 0.9743, 0.2541], ["Sc", 0.8811, 0.414, 0.4689], ["O", 0.8718, 0.3639, 0.7626], ["O", 0.4417, 0.5114, 0.6185], ["O", 0.9157, 0.2371, 0.4384], ["Sc", 0.0999, 0.2432, 0.5213], ["O", 0.4352, 0.1805, 0.9045], ["Al", 0.652, 0.4305, 0.2974], ["O", 0.6143, 0.1193, 0.4938], ["O", 0.3266, 0.3621, 0.7418], ["Al", 0.2288, 0.2096, 0.2403], ["O", 0.1222, 0.2629, 0.3424], ["Al", 0.7225, 0.2175, 0.148], ["O", 0.5585, 0.7159, 0.2451], ["O", 0.4749, 0.1949, 0.6473], ["O", 0.6774, 0.2144, 0.8483], ["O", 0.1268, 0.7544, 0.1671], ["O", 0.2361, 0.6834, 0.8378], ["O", 0.5717, 0.5047, 0.412], ["O", 0.345, 0.0369, 0.1095], ["Al", 0.4475, 0.6582, 0.5716], ["Al", 0.8163, 0.109, 0.848], ["Al", 0.9789, 0.7582, 0.09], ["Al", 0.9416, 0.5437, 0.2587], ["O", 0.2384, 0.8696, 0.9878], ["Al", 0.0622, 0.1641, 0.0088], ["O", 0.1777, 0.8821, 0.7418], ["O", 0.782, 0.0879, 0.6939], ["Sc", 0.6084, 0.9066, 0.9164], ["O", 0.1432, 0.0675, 0.9154], ["O", 0.5408, 0.4887, 0.2035], ["O", 0.6709, 0.7708, 0.8299], ["Sc", 0.9268, 0.5323, 0.7186], ["Al", 0.0927, 0.5564, 0.5285], ["O", 0.0001, 0.9221, 0.0702], ["O", 0.9567, 0.9861, 0.7974], ["Al", 0.7575, 0.684, 0.9228], ["O", 0.3689, 0.1561, 0.3057], ["O", 0.8089, 0.4751, 0.3085]]}, "run_times": ["r²SCAN and HSE06 on the channel's crystal in our DFT code (8 atoms): 64 s on 16 vCPUs (AMD EPYC).", "melt and quench of the insulator on the channel with PET-MAD, 10 runs (275 atoms): 734 to 2,001 s each on 16 vCPUs (AMD EPYC, Intel Xeon).", "r²SCAN relaxation of the stack in our DFT code, 10 runs (275 atoms): 296 to 465 s each on 16 vCPUs (AMD EPYC, Intel Xeon).", "melt, quench and vibrations of the glass with PET-MAD, on its energy's gradient, 6 runs (120 atoms): 4,727 to 6,470 s each on 4 vCPUs (AMD EPYC).", "r²SCAN relaxation of the glass in our DFT code, 6 runs (120 atoms): 96 to 236 s each on 16 vCPUs (AMD EPYC, Intel Xeon).", "levels of the glass in our DFT code, once with HSE06 and twice with dielectric-dependent PBE0, 6 runs (120 atoms): 203 to 585 s each on 16 vCPUs (AMD EPYC, Intel Xeon)."]}